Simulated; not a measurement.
{"formula": "LaGaF", "space_group": "R-3m", "property": "electric field gradients and quadrupole couplings", "method": {"name": "r²SCAN", "program": "dft", "known_error": "In our tests on 74 crystals, 83 quadrupole couplings of various elements lay typically 10% from the measured ones, and within 25% four times in five, though small ones can be far off."}, "notes": ["The gradients are for atoms at rest. Vzz is the tensor's principal value of largest size. A coupling is the size of eQVzz/h, for the isotope's tabulated quadrupole moment Q (Stone, IAEA, INDC(NDS)-0833, 2021)."], "caution": "The crystal's structure or ground state is in some doubt; see the notes after the results.", "structure": {"cell": {"a": 4.206, "c": 24.133}, "sites": [["La", "6c", 0, 0, 0.0923], ["Ga", "6c", 0, 0, 0.3476], ["F", "6c", 0, 0, 0.1959]], "relaxed_in": "r²SCAN", "starting_structure": "a calculated one from the Alexandria database"}, "values": {"sites": {"La": {"Vzz_1e21_V_per_m2": -2.55, "asymmetry": 0.0, "isotope": "139La", "quadrupole_coupling_size_MHz": 12.7, "highest_NQR_line_MHz": 2.72}, "Ga": {"Vzz_1e21_V_per_m2": -2.1, "asymmetry": 0.0, "Vzz_axis": "along c", "isotope": "69Ga", "quadrupole_coupling_size_MHz": 8.67, "highest_NQR_line_MHz": 4.33}, "F": {"Vzz_1e21_V_per_m2": -0.29, "asymmetry": 0.0}}}, "ground_state": {"method": "r²SCAN", "program": "dft", "energy_above_hull_meV_per_atom": 40, "magnetic_order": "none"}, "notes_on_the_results": {"notes": ["By Löwdin's projections, Ga's p orbital along the axis of Vzz holds 0.90 electrons, and the two across it 0.76 each on average. These counts move charge from anions to cations, so they compare only between sites with like neighbours, and to about 0.03 electron. In our tests an imbalance of under 0.2 electron followed the gradient poorly.", "The remaining notes are on the crystal's structure and ground state.", "In r²SCAN, a gap as narrow as this crystal's is often half the real one, or less."]}, "run_times": {"this_property": ["r²SCAN single point with electric field gradients (6 atoms, 392 k-points): 13 s on 4 vCPUs (Intel Xeon).", "r²SCAN single point (6 atoms, 392 k-points): 15 s on 4 vCPUs (Intel Xeon).", "Together these used 1.9 vCPU-minutes."]}}